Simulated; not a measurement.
{"formula": "CaGe4O9", "space_group": "C2", "property": "point defect", "of": {"defect": "interstitial H"}, "method": {"name": "DD-RSH-CAM supercell at one k-point, with the atoms held where r²SCAN left them after a search in PBEsol, and corrected for its size", "program": "VASP 6.6.1, with our DFT code for the band gap and the permittivities, and pydefect 0.10.1 for the correction", "known_error": "Hydrogen's levels were 0.13 eV from measured ones on average in eight semiconductors, though in wide gaps it came out deep where a shallow state is also seen."}, "notes": ["Charges from +1 to −1 were calculated, in a supercell of 70 atoms whose images lie 10.1 Å apart. There, at one mean-value k-point, away from Γ, VASP relaxed eleven defect structures with PBEsol, and then, with r²SCAN, the best at each charge that the defect held. A relaxation stops, often at its first step in the second functional, once it is predicted to gain under 4 meV more in the first or 8 meV in the second, and that gain is counted. One that runs out of steps may have up to 50 meV left. The size correction (after Kumagai and Oba) uses a static permittivity of 11.2 to 12.0 by axis.", "VASP then ran DD-RSH-CAM on four of the defect's structures and on the perfect cell, with the atoms held. Those are the states that were stable in r²SCAN or might become so, and the hybrid hasn't tested any other charge. The valence-band top is the perfect cell's highest level, moved by r²SCAN's step from its k-point to the true top, and the gap of 7.1 eV is DD-RSH-CAM's by our DFT code. DD-RSH-CAM's share of exact exchange falls from 100% at short range to 30% at long range, which is the inverse of the crystal's electronic permittivity, and is half way between at 0.3 Å.", "Only its likeliest places were calculated, so a lower one may have been missed. Only the nearest neighbours are listed, so longer bonds may be left out.", "In our tests on nine oxides of Zn, Cd or main-group metals, DD-RSH-CAM's gap was always wider than the measured one, by 0.7 eV on average. So this gap may be too wide, and levels may lie nearer one edge or both than is given.", "The remaining notes are on the crystal's structure and ground state.", "The gap in r²SCAN is typically 20 to 30% too narrow, by our tests."], "caution": "Some of these results are doubtful; see the notes after them.", "values": {"host_band_gap_eV": 7.14, "stable_charges": [1, -1], "transition_levels": [{"charges": "+1/-1", "above_valence_band_eV": 5.9, "below_conduction_band_eV": 1.24}]}, "structure": {"cell": {"a": 7.208, "b": 11.119, "c": 4.715, "beta": 116.13}, "sites": [["Ca", "2a", 0, 0, 0], ["Ge", "2a", 0, 0.6865, 0], ["Ge", "2b", 0, 0.5105, 0.5], ["Ge", "4c", 0.2249, 0.286, 0.3173], ["O", "2a", 0, 0.2295, 0], ["O", "4c", 0.1051, 0.8168, 0.8467], ["O", "4c", 0.1441, 0.5718, 0.8755], ["O", "4c", 0.2017, 0.4211, 0.4918], ["O", "4c", 0.2218, 0.6731, 0.4023]], "relaxed_in": "r²SCAN", "starting_structure": "a calculated one from the Open Quantum Materials Database"}, "ground_state": {"method": "r²SCAN", "program": "our DFT code", "energy_above_hull_meV_per_atom": 27, "magnetic_order": "none"}, "notes_on_the_results": {"notes": ["As the Fermi level rises through the gap, the defect's charge goes from +1 to −1. (+1/−1) lies 5.90 eV above the valence-band top and 1.24 eV below the conduction-band bottom. It takes more than one electron at once (negative U), and there the charge 0 lies 0.82 eV higher.", "Counting from the valence-band top, the study from r²SCAN's energies, in HSE06's gap of 5.2 eV, has (+1/−1) at 4.20 eV. That puts (+1/−1) 0.97 eV below HSE06's conduction-band bottom.", "At a charge of +1, it has 1 O at 0.98 Å. At a charge of −1, it has 1 Ge at 1.55 Å.", "At a charge of −1, DD-RSH-CAM leaves a force of 0.9 eV/Å, net of any in the perfect cell, on an atom, so that state might gain up to some tenths of an eV by relaxing."]}, "run_times": {"this_property": ["Our DFT code, r²SCAN DFPT permittivity and Born charges with their ground state (14 atoms, 60 k-points, further k-points of its own for the field's response): 13 s on 16 vCPUs (AMD EPYC).", "Our DFT code, RPA@r²SCAN dielectric matrix at one q-point with its ground state (14 atoms, 4 k-points, 708 empty bands, 150 eV screening cutoff): 21 s on 16 vCPUs (AMD EPYC).", "Our DFT code, DD-RSH-CAM single point (14 atoms, 36 k-points): 42 s on 16 vCPUs (AMD EPYC).", "Our DFT code, DD-RSH-CAM's screened stand-in single point with band energies (14 atoms, 36 k-points, bands at 3 k-points): 53 s on 16 vCPUs (AMD EPYC).", "Our DFT code, r²SCAN single point (14 atoms, 60 k-points): 13 s on 4 vCPUs (AMD EPYC).", "Our DFT code, HSE06 single point with band energies (14 atoms, 36 k-points, bands at 3 k-points): 48 s on 16 vCPUs (AMD EPYC).", "Our DFT code, r²SCAN single point with band energies (14 atoms, 105 k-points, bands at 4 k-points): 20 s on 4 vCPUs (AMD EPYC).", "Our DFT code, r²SCAN DFPT Γ-point phonons, permittivity and Born charges with their ground state (14 atoms, 60 k-points, further k-points of its own for the field's response): 36 s on 16 vCPUs (AMD EPYC).", "pydefect, finite-size charge corrections, 18 runs: 2 to 3 s each on 4 vCPUs (AMD EPYC), summing to 43 s.", "Its runs, timed or not, include those on the perfect crystal, and the semilocal search for the defect's structures."]}}